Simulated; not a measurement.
{"formula": "LaMg14Al", "space_group": "P-6m2", "property": "optical response and colour of a metal", "method": {"name": "r²SCAN", "program": "dft", "known_error": "In our tests on 21 metals, its reflectance near 633 nm missed the measured one by 4 percentage points in the median, but by 19 to 28 in copper, TiN and AuAl₂, and in an earlier test by 38 in VN."}, "notes": ["The spectrum is that of independent particles, without local fields or spin–orbit coupling. The free electrons' damping isn't calculated, but taken as 0.1 eV. The transitions between bands are smeared by 0.1 eV, and their lifetimes, which would smooth peaks and dips, are left out.", "A reflectance is a flat surface's at normal incidence, and the colour is that of its mirror reflection in daylight. They and ε are means over polarisations. The film is free-standing and has that mean ε, and the sunlight is AM1.5G. The sphere is far smaller than the wavelength, and a value for a range is a mean over photon energy.", "r²SCAN misplaces the f levels of La, so the transitions from or to them are unreliable.", "The lowest plasmon is taken as the first energy at which ε₁ rises through zero with an ε₂ under 2, or under 5 if that zero is sharp. The strongest peak of energy loss can lie far higher. Over 8 eV ε₁ often grazes zero, so the plasmon can be many eV wide, and another zero could have counted. Its energy hasn't been tested against measurement."], "caution": "The crystal's structure or ground state is in some doubt; see the notes after the results.", "values": {"unscreened_plasma_energy_of_free_electrons_eV": 3.75, "least_unscreened_plasma_energy_over_polarisations_eV": 2.87, "polarisation_of_plasmon_and_onset": "across c", "lowest_plasmon_eV": 11.08, "interband_onset_eV": null, "reflectance_percent": {"450 nm": 84, "550 nm": 82, "633 nm": 81, "650 nm": 81}, "permittivity_at_633_nm": {"ε1": -26, "ε2": 19}, "interband_ε2": {"0.5 eV": 167, "0.75 eV": 111, "1 eV": 78, "1.25 eV": 48, "1.5 eV": 34, "2 eV": 18, "3 eV": 4.9, "5 eV": 1.1}, "plasmonic_quality_−ε1/ε2_at_633_nm": 1.4, "colour_CIELAB": {"L*": 93, "a*": -1, "b*": -1, "C*": 1}, "sunlight_absorbed_by_an_opaque_piece_percent": 18, "daylight_through_a_10_nm_film_percent": 20, "width_of_hyperbolic_range_eV": 0.0, "absorption_of_a_small_sphere_in_water_um2_per_um3": {"400 to 700 nm": 8.5, "700 to 1350 nm": 2.0}, "mean_interband_ε2_from_800_to_2500_nm": 81}, "structure": {"cell": {"a": 6.508, "c": 10.287}, "sites": [["La", "1a", 0, 0, 0], ["Mg", "2h", "1/3", "2/3", 0.2367], ["Mg", "3j", 0.5086, 0.4914, 0], ["Mg", "3k", 0.4957, 0.5043, 0.5], ["Mg", "6n", 0.8337, 0.1663, 0.2633], ["Al", "1b", 0, 0, 0.5]], "relaxed_in": "r²SCAN", "starting_structure": "a calculated one from the Alexandria database"}, "ground_state": {"method": "r²SCAN", "program": "dft", "energy_above_hull_meV_per_atom": 112, "magnetic_order": "none"}, "notes_on_the_results": {"notes": ["The free electrons' plasma energy is 3.75 eV (4.1 across c and 2.9 along c). The plasmon is given for light polarised across c, where the crystal conducts best. With the transitions between bands, the lowest plasmon lies at 11.08 eV, where that polarisation's ε₁ rises through zero and ε₂, with the free electrons' part, is 0.10.", "For light polarised across c, the ε₂ of the transitions between bands is already over 1 at 0.3 eV, the lowest energy that is looked at, so no onset is given. A clear window, in which it stays under 1 just above the plasmon, is looked for only where the plasmon lies under 5 eV.", "The absorption of a small sphere of it in water has no strong, clear peak between 0.5 and 5 eV, but rises to 325 μm² per μm³ by 5 eV. The sphere's plasmon needs ε₁ near −3.5 and a small ε₂.", "From 0.3 eV, the lowest energy that is looked at, to 0.82 eV, ε₁ is negative for one polarisation and positive for another. But to count as hyperbolic it has to be larger in size than ε₂ in both, and no such range is 0.05 eV wide. Within that stretch it comes nearest at 0.42 eV, where ε is −86 + 244i across c and 28 + 150i along c.", "The remaining notes are on the crystal's structure and ground state.", "Another structure of this formula, one from the Materials Project in space group Amm2, lies 31 meV per atom below the crystal."]}, "run_times": {"this_property": ["r²SCAN single point with independent-particle optics (16 atoms, 245 k-points, 199 bands, k·p interpolation between the k-points): 5.2 min on 4 vCPUs (Intel Xeon)."]}}